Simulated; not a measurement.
{"formula": "Y2PtCu", "space_group": "P2_1/m", "property": "plasma frequency and Fermi velocity", "method": {"name": "r²SCAN", "program": "The DFT code and BoltzTraP2 26.3.1", "known_error": "In our tests on 28 metals, its plasma frequencies missed the measured ones by 13% in the median and were mostly too high, most of all in the magnets Fe and FeSn, at 1.7 and 2.6 times the measured."}, "notes": ["BoltzTraP2 interpolated the bands from 6664 irreducible k-points. The sums over the Fermi surface are at 300 K, without spin–orbit coupling. The plasma frequency is Drude's, unscreened. All electrons are taken to have one mean free path λ, which isn't calculated. Correlations that make electrons heavier are left out."], "values": {"plasma_frequency_eV": 3.78, "rms_fermi_velocity_1e5_m_per_s": 4.56, "resistivity_times_mean_free_path_1e-16_ohm_m2": 16.8, "lowest_plasma_frequency_eV": 2.89, "highest_plasma_frequency_eV": 4.47, "resistivity_times_mean_free_path_along_best_axis_1e-16_ohm_m2": 12.8, "resistivity_times_mean_free_path_along_worst_axis_1e-16_ohm_m2": 28.7}, "structure": {"cell": {"a": 5.528, "b": 4.446, "c": 7.583, "beta": 110.22}, "sites": [["Y", "2e", 0.2211, 0.25, 0.4341], ["Y", "2e", 0.2244, 0.25, 0.9276], ["Pt", "2e", 0.6528, 0.25, 0.2866], ["Cu", "2e", 0.6554, 0.25, 0.7904]], "relaxed_in": "r²SCAN", "starting_structure": "a calculated one from the Open Quantum Materials Database"}, "ground_state": {"method": "r²SCAN", "program": "dft", "energy_above_hull_meV_per_atom": 0, "magnetic_order": "none"}, "notes_on_the_results": {"notes": ["The plasma frequency is 4.47 eV along b, 3.81 along c and 2.89 normal to the bc plane, with a root mean square of 3.78. On their own k-mesh, these sums have 0.57 states per eV and atom at the Fermi level.", "The resistivity times λ is 12.8 × 10⁻¹⁶ Ω m² along b, 15.3 at 3° from c and 28.7 at 3° from the normal to the bc plane, with a harmonic mean of 16.8."]}, "run_times": {"this_property": ["r²SCAN single point with band energies, 14 runs (8 atoms, 270 k-points): from 13 s (bands at 126 k-points) to 36 s (bands at 1,333 k-points) on 16 vCPUs (AMD EPYC), summing to 5.6 min.", "BoltzTraP2, band interpolation and Boltzmann transport, 4 runs (8 atoms, 6 bands): from 4 s (126 irreducible k-points) to 24 s (2,408 irreducible k-points) on 4 vCPUs (AMD EPYC), summing to 40 s.", "BoltzTraP2, band interpolation and Boltzmann transport (8 atoms, 6 bands, 6,664 irreducible k-points): 2.7 min on 32 vCPUs (AMD EPYC).", "Together these used 3.0 vCPU-hours."]}}